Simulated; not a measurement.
{"film": "amorphous InGaZnO₄", "defect": "an oxygen vacancy", "method": "Plane-wave PAW DFT in VASP 6.6.1, with the potentials In_d, Ga_d_GW, Zn, O and H, at 450 eV, in a periodic amorphous cell of about 72 metal atoms, made self-consistent at the one k-point (¼, ¼, ¼). Each run begins with a rough one in PBEsol, which in a charged cell gives a BRMIX warning, as it starts from neutral atoms. Every run is a single point at a structure that r²SCAN relaxed in our DFT code, in a cell that a learned potential had quenched. A defect's structure is a minimum from a search about one site. It needn't be the lowest there, nor its charge the stable one. The cell has one defect for about 100 O, and a uniform background cancels any charge. Its O are matched to the perfect film's by the least movement, which also names any vacant site, and a distance from the defect is from the nearest of that site and its H. The O K edge is the absorption of X-rays by one O's 1s electron, in the dipole approximation, as the mean of three polarisations. The cell is made self-consistent, without spin, with a whole 1s electron or half of one taken from that O and from the cell, in the meta-GGA r²SCAN or LAK. With that density held, the empty levels are found at four special k-points. A line's energy is its level, plus the cost in total energy of the whole hole in the same functional, plus one constant for each method, which puts crystalline ZnO's highest peak at 537.6 eV, the median of seven published spectra, which span 1.1 eV. Lines are Gaussians, 1 eV wide at half height, and there are no vibrations or excitations of a second electron. Everything is for 528 to 548 eV. The edge is where the cross-section first reaches 0.25 Mb, the mean energy is weighted by it, and a peak is a maximum that stands out by 3% of the highest. An initial-state shift is the depth of r²SCAN's 1s level with no hole, less the mean in the perfect cell. For that, the levels of the half of the atoms that lie furthest from the defect are aligned with the perfect cell's. The O is the hydroxyl's, or at a vacancy the one within 4 Å whose level the vacancy changes most, up or down. It's compared with the O at the same site of the perfect film. A film's spectrum would be the mean over all its O. In, Ga and Zn count as bonded to O within 2.65, 2.35 and 2.5 Å, and to H within 2.45, 2.2 and 2.25, and H to O within 1.3.", "film's_making": "The film is modelled by 8 cubic, periodic and stoichiometric cells of 168 atoms, with no surface and no hydrogen of their own. A learned potential cooled each from a melt, at 10 K/ps from 1,900 to 700 K, at no pressure. r²SCAN relaxed the cells to zero pressure, though a cube keeps a shear stress of about 1 GPa, and aged them: it put a vacancy (neutral, and +2) or a proton at each O, or a hydride beside each metal atom, relaxed, undid that and relaxed again, and kept any form that was over 0.04 eV lower with no O–O or metal–metal bond. A wider search can still find lower ones. A sputtered or ALD film isn't made so, and its structure may differ.", "known_errors": "At three sites in r²SCAN with a whole hole, a 3×3×3 mesh in place of the four k-points changed the cross-section by 1% on average, and moved the edge and peaks by at most 0.1 eV, though a faint peak can come or go. No larger cell was tried, and no second code has repeated a spectrum.", "lab_check": "Six measured peaks of crystalline β-Ga₂O₃, In₂O₃ and Mg(OH)₂ were compared with our nearest ones. On the scale that we had fixed beforehand, from the highest peaks of ZnO and MgO, r²SCAN's with a whole hole were 1.0 eV off on average, or 30% of the peaks' spacing, which misses our bar of 15%. That matched different peaks of MgO, so after seeing the spectra we set the scale here on ZnO alone. On it the miss is 0.5 eV (15%) with a whole hole in either functional, which is no fresh test. Half a hole does as well on the oxides, but gives no separate first peak in the hydroxide. The heights weren't checked, and we found no measured spectrum of a film like these or of a defect.", "series": "O K edges: oxygen vacancies in amorphous InGaZnO₄", "cell": {"name": "cell 8, site 121", "atoms_with_no_defect": "In24 Ga24 Zn24 O96", "side_Å": 12.92, "film's_density_g/cm³": 5.84}, "charge": "0", "metals_about_the_vacant_site_in_the_perfect_film": "GaZn2", "atoms_within_4_Å_of_the_defect_or_described_below,_by_their_numbers_in_this_cell,_xyz_in_Å": "the vacant site: 0.00 0.00 0.00; Ga 27: 1.23 0.07 0.80; Zn 70: -1.18 0.70 0.56; Zn 63: -1.01 -0.98 -1.69; O 139: 2.41 0.32 -0.65; O 75: -2.08 0.68 -1.25; O 84: -1.58 -2.37 -0.41; O 94: 1.50 1.68 1.87; O 121: 0.75 -1.56 -2.48; O 85: 2.15 -1.31 1.74; O 95: -2.98 -0.10 1.08; Ga 29: 2.13 -0.47 -2.32; O 73: -1.53 1.86 2.24; Ga 25: -2.95 -1.89 0.68; Zn 66: 0.12 1.40 3.31; O 97: -0.67 1.19 -3.57; Zn 57: 1.14 -1.55 3.37; Ga 44: 3.10 1.97 -1.38; O 76: 1.76 3.23 -1.48", "O": "atom 75", "is": "the most changed O within 4 Å", "neighbours_(and_how_many_O_each_metal_has)": "Zn at 2.02 Å (3 O), Zn at 2.03 Å (4 O), In at 2.16 Å (6 O), In at 2.17 Å (6 O)", "from_the_defect_Å": 2.52, "in_the_perfect_film": "Zn at 1.96 Å (4 O), In at 2.10 Å (6 O), In at 2.11 Å (6 O), Zn at 2.25 Å (5 O)", "moved_from_there_Å": 0.21, "initial-state_shift_in_r²SCAN_eV": -0.11, "of_which_the_change_from_the_perfect_film_eV": 0.41, "absorption_in_the_perfect_film": {"cross-section_in_Mb_at_every_0.5_eV_from_528_eV": {"r²SCAN, whole hole": "0.00 0.00 0.00 0.00 0.02 0.05 0.12 0.24 0.43 0.71 0.91 0.97 0.92 0.80 0.70 0.57 0.47 0.41 0.41 0.53 0.67 0.71 0.69 0.67 0.66 0.61 0.60 0.64 0.63 0.54 0.43 0.38 0.39 0.44 0.45 0.43 0.44 0.45 0.42 0.37 0.31", "r²SCAN, half a hole": "0.00 0.00 0.00 0.01 0.04 0.09 0.16 0.28 0.45 0.67 0.91 1.02 0.99 0.99 0.89 0.69 0.55 0.45 0.46 0.60 0.76 0.82 0.80 0.77 0.73 0.70 0.71 0.77 0.77 0.67 0.56 0.50 0.52 0.52 0.52 0.54 0.54 0.52 0.47 0.40 0.34", "LAK, whole hole": "0.00 0.00 0.00 0.00 0.02 0.06 0.13 0.26 0.47 0.74 0.93 0.97 0.87 0.76 0.64 0.51 0.43 0.38 0.39 0.51 0.64 0.68 0.66 0.64 0.63 0.59 0.58 0.62 0.61 0.52 0.41 0.37 0.38 0.43 0.43 0.42 0.43 0.44 0.41 0.36 0.31"}, "peaks_in_eV_(and_Mb)": {"r²SCAN, whole hole": "533.5 (0.97), 538.4 (0.71), 541.7 (0.64), 544.7 (0.45)", "r²SCAN, half a hole": "533.5 (1.02), 538.6 (0.82), 541.7 (0.79), 545.8 (0.54)", "LAK, whole hole": "533.4 (0.98), 538.5 (0.68), 541.7 (0.62), 546.3 (0.44)"}, "edge_eV": {"r²SCAN, whole hole": 531.55, "r²SCAN, half a hole": 531.39, "LAK, whole hole": 531.47}, "mean_energy_eV": {"r²SCAN, whole hole": 538.81, "r²SCAN, half a hole": 538.95, "LAK, whole hole": 538.76}}, "absorption_with_the_defect": {"cross-section_in_Mb_at_every_0.5_eV_from_528_eV": {"r²SCAN, whole hole": "0.00 0.00 0.00 0.00 0.01 0.04 0.10 0.21 0.41 0.73 1.05 1.04 0.80 0.73 0.75 0.68 0.58 0.54 0.54 0.58 0.67 0.73 0.72 0.66 0.60 0.55 0.48 0.44 0.44 0.44 0.38 0.33 0.33 0.36 0.35 0.34 0.38 0.44 0.47 0.47 0.46", "r²SCAN, half a hole": "0.00 0.00 0.00 0.01 0.04 0.08 0.15 0.26 0.45 0.77 1.07 1.02 0.88 0.89 0.90 0.79 0.71 0.64 0.61 0.67 0.79 0.90 0.88 0.81 0.75 0.67 0.59 0.56 0.57 0.51 0.44 0.42 0.42 0.41 0.38 0.40 0.46 0.49 0.53 0.53 0.48", "LAK, whole hole": "0.00 0.00 0.00 0.00 0.01 0.05 0.11 0.23 0.45 0.77 1.05 0.99 0.77 0.77 0.76 0.62 0.52 0.49 0.49 0.55 0.64 0.71 0.70 0.64 0.58 0.52 0.46 0.42 0.42 0.42 0.36 0.31 0.32 0.36 0.35 0.34 0.38 0.43 0.45 0.46 0.45"}, "peaks_in_eV_(and_Mb)": {"r²SCAN, whole hole": "533.2 (1.10), 538.7 (0.74)", "r²SCAN, half a hole": "533.1 (1.09), 534.8 (0.91), 538.6 (0.91), 547.3 (0.54)", "LAK, whole hole": "533.1 (1.08), 538.6 (0.71)"}, "edge_eV": {"r²SCAN, whole hole": 531.63, "r²SCAN, half a hole": 531.44, "LAK, whole hole": 531.55}, "mean_energy_eV": {"r²SCAN, whole hole": 538.59, "r²SCAN, half a hole": 538.66, "LAK, whole hole": 538.54}}, "change_from_the_perfect_film_eV": {"edge": {"r²SCAN, whole hole": 0.08, "r²SCAN, half a hole": 0.06, "LAK, whole hole": 0.08}, "mean energy": {"r²SCAN, whole hole": -0.22, "r²SCAN, half a hole": -0.29, "LAK, whole hole": -0.22}}, "run_times": ["r²SCAN ground state, with core levels and field gradients, in VASP, 2 runs (167 to 168 atoms): 492 to 680 s each on 16 vCPUs (AMD EPYC).", "r²SCAN single point with a core hole, and its absorption at that density, in VASP, 2 runs (167 to 168 atoms): 1,893 to 2,182 s each on 16 vCPUs (AMD EPYC).", "r²SCAN single point with half a core hole, and its absorption at that density, in VASP, 2 runs (167 to 168 atoms): 1,915 to 3,147 s each on 16 vCPUs (AMD EPYC, Intel Xeon).", "LAK single point with a core hole, and its absorption at that density, in VASP, 2 runs (167 to 168 atoms): 1,583 to 2,410 s each on 16 vCPUs (AMD EPYC, Intel Xeon).", "LAK ground state, with core levels and field gradients, in VASP, 2 runs (167 to 168 atoms): 498 to 1,145 s each on 16 vCPUs (AMD EPYC, Intel Xeon)."]}